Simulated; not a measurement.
{"formula": "Sb16Te3", "space_group": "R-3m", "property": "Bader charges", "method": {"name": "r²SCAN+rVV10, with Bader's analysis of the density", "program": "our DFT code", "known_error": "In our tests on over 100 crystals, our DFT code's and VASP's mean charges of an element differed by 0.01 e in the median, and by about 0.3 e at most, in perchlorates, where our DFT code's match a calculation with all the electrons."}, "notes": ["Sites are numbered by element in the order of the structure's list, and are given only where an element's atoms differ by 0.05 e or more.", "A Bader charge is not an oxidation state: in a salt it's usually smaller, and in an alloy it also counts how the atoms share the space.", "Our own script averages the atoms' charges, and gives any maximum of the density on a bond between two like atoms of a non-metal or metalloid to those atoms.", "Electrons between the atoms, as in an electride, count as an atom's unless the density has a maximum there.", "The values leave out spin–orbit coupling."], "caution": "The crystal's structure or ground state is in some doubt; see the notes after the results.", "values": {"mean_charges_e": {"Sb": 0.07, "Te": -0.4}, "charges_of_unlike_sites_e": {"Sb1": 0.06, "Sb2": 0.0, "Sb3": 0.0, "Sb4": 0.0, "Sb5": -0.02, "Sb6": 0.55, "Sb7": 0.01, "Sb8": 0.0, "Te1": -0.47, "Te2": -0.36}, "mean_basin_volumes_Å3": {"Sb": 30.3, "Te": 35.5}}, "structure": {"cell": {"a": 4.321, "c": 109.71}, "sites": [["Sb", "6c", 0, 0, 0.056], ["Sb", "6c", 0, 0, 0.1045], ["Sb", "6c", 0, 0, 0.1598], ["Sb", "6c", 0, 0, 0.2081], ["Sb", "6c", 0, 0, 0.2635], ["Sb", "6c", 0, 0, 0.3156], ["Sb", "6c", 0, 0, 0.4241], ["Sb", "6c", 0, 0, 0.4724], ["Te", "3a", 0, 0, 0], ["Te", "6c", 0, 0, 0.3665]], "relaxed_in": "r²SCAN+rVV10", "starting_structure": "a calculated one from the Materials Project"}, "ground_state": {"method": "r²SCAN+rVV10", "program": "our DFT code", "energy_above_hull_meV_per_atom": 2, "magnetic_order": "none"}, "notes_on_the_results": {"notes": ["The remaining notes are on the crystal's structure and ground state.", "The ground state's bands, in r²SCAN+rVV10, touch or overlap only slightly, and that functional can close a real gap."]}, "run_times": {"this_property": ["Our DFT code, r²SCAN+rVV10 single point with Bader charges (19 atoms, 169 k-points): 37 s on 16 vCPUs (AMD EPYC)."]}}